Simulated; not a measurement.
{"formula": "Y2Co5Ni12", "space_group": "R-3m", "property": "plasma frequency and Fermi velocity", "method": {"name": "r²SCAN", "program": "The DFT code and BoltzTraP2 26.3.1", "known_error": "In our tests on 28 metals, its plasma frequencies missed the measured ones by 13% in the median and were mostly too high, most of all in the magnets Fe and FeSn, at 1.7 and 2.6 times the measured."}, "notes": ["BoltzTraP2 interpolated the bands from 5253 irreducible k-points. The sums over the Fermi surface are at 300 K, without spin–orbit coupling. The plasma frequency is Drude's, unscreened. All electrons are taken to have one mean free path λ, which isn't calculated. Correlations that make electrons heavier are left out.", "These are the figures of the magnetic order that is given, and can change much with that order.", "The remaining notes are on the crystal's structure and ground state.", "r²SCAN puts the magnetic metals Cr, Fe and Co too low in energy beside many of their compounds, so one that has been made can seem unstable, most of all where that element is among its competing phases.", "r²SCAN can give a metal moments that are too large, or that the real one lacks, and can choose the wrong order."], "values": {"plasma_frequency_eV": 3.45, "rms_fermi_velocity_1e5_m_per_s": 2.56, "resistivity_times_mean_free_path_1e-16_ohm_m2": 15.3, "lowest_plasma_frequency_eV": 3.4, "highest_plasma_frequency_eV": 3.48, "resistivity_times_mean_free_path_along_best_axis_1e-16_ohm_m2": 14.8, "resistivity_times_mean_free_path_along_worst_axis_1e-16_ohm_m2": 15.6, "spin_polarisation_of_current_percent": 72}, "structure": {"cell": {"a": 8.249, "c": 11.982}, "sites": [["Y", "6c", 0, 0, 0.3463], ["Co", "6c", 0, 0, 0.098], ["Co", "9d", 0.5, 0, 0.5], ["Ni", "18f", 0.2927, 0, 0], ["Ni", "18h", 0.164, 0.836, 0.18]], "relaxed_in": "r²SCAN", "starting_structure": "a calculated one from the Alexandria database"}, "ground_state": {"method": "r²SCAN", "program": "dft", "energy_above_hull_meV_per_atom": 37, "magnetic_order": "ferromagnetic"}, "notes_on_the_results": {"notes": ["The plasma frequency is 3.48 eV in the ab plane and 3.40 along c, with a root mean square of 3.45.", "The resistivity times λ is 15.6 × 10⁻¹⁶ Ω m² in the ab plane and 14.8 along c, with a harmonic mean of 15.3.", "The mean plasma frequency is 3.20 eV for the majority spin and 1.30 eV for the minority spin, which add in squares. In these sums the two spins have 0.16 and 0.70 states per eV and atom, with root-mean-square velocities of 5.48 and 1.07 × 10⁵ m/s. With one relaxation time, the current's spin polarisation is 72%, in favour of the majority spin."]}, "run_times": {"this_property": ["r²SCAN single point with band energies, 50 runs (19 atoms, 500 k-points, spin-polarised): from 56 s (bands at 50 k-points) to 3.4 min (bands at 213 k-points) on 16 vCPUs, summing to 92 min.", "BoltzTraP2, band interpolation and Boltzmann transport, 5 runs (19 atoms, 24 bands): from 8 s (50 irreducible k-points) to 37 s (2,128 irreducible k-points) on 4 vCPUs (AMD EPYC), summing to 78 s.", "BoltzTraP2, band interpolation and Boltzmann transport (19 atoms, 24 bands, 5,253 irreducible k-points): 2.7 min on 32 vCPUs (AMD EPYC).", "Together these used 26 vCPU-hours."]}}